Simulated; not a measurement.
{"formula": "LaScZn2", "space_group": "P4/mmm", "property": "plasma frequency and Fermi velocity", "method": {"name": "r²SCAN", "program": "The DFT code and BoltzTraP2 26.3.1", "known_error": "In our tests on 28 metals, its plasma frequencies missed the measured ones by 13% in the median and were mostly too high, most of all in the magnets Fe and FeSn, at 1.7 and 2.6 times the measured."}, "notes": ["BoltzTraP2 interpolated the bands from 224 irreducible k-points. The sums over the Fermi surface are at 300 K, without spin–orbit coupling. The plasma frequency is Drude's, unscreened. All electrons are taken to have one mean free path λ, which isn't calculated. Correlations that make electrons heavier are left out.", "These are the figures of the magnetic order that is given, and can change much with that order."], "caution": "The crystal's structure or ground state is in some doubt; see the notes after the results.", "structure": {"cell": {"a": 3.493, "c": 7.264}, "sites": [["La", "1a", 0, 0, 0], ["Sc", "1b", 0, 0, 0.5], ["Zn", "2h", 0.5, 0.5, 0.3003]], "relaxed_in": "r²SCAN", "starting_structure": "a calculated one from the Alexandria database"}, "values": {"plasma_frequency_eV": 3.64, "rms_fermi_velocity_1e5_m_per_s": 3.76, "resistivity_times_mean_free_path_1e-16_ohm_m2": 15.8, "lowest_plasma_frequency_eV": 3.01, "highest_plasma_frequency_eV": 3.92, "resistivity_times_mean_free_path_along_best_axis_1e-16_ohm_m2": 13.6, "resistivity_times_mean_free_path_along_worst_axis_1e-16_ohm_m2": 23.5, "spin_polarisation_of_current_percent": -36}, "ground_state": {"method": "r²SCAN", "program": "dft", "energy_above_hull_meV_per_atom": 26, "magnetic_order": "ferromagnetic", "kind_of_order_is_decided_in_this_method": false}, "notes_on_the_results": {"notes": ["The plasma frequency is 3.92 eV in the ab plane and 3.01 along c, with a root mean square of 3.64.", "The resistivity times λ is 13.6 × 10⁻¹⁶ Ω m² in the ab plane and 23.5 along c, with a harmonic mean of 15.8.", "The mean plasma frequency is 2.06 eV for the majority spin and 3.00 eV for the minority spin, which add in squares. In these sums the two spins have 0.41 and 0.38 states per eV and atom, with root-mean-square velocities of 2.95 and 4.48 × 10⁵ m/s. With one relaxation time, the current's spin polarisation is 36%, in favour of the minority spin.", "The remaining notes are on the crystal's structure and ground state.", "The magnetic order is undecided, since the lowest states are too close to rank with confidence. DFT often gives a metal weak moments that the real one lacks, so this one's may not be real."]}, "run_times": {"this_property": ["r²SCAN single point with band energies, 3 runs (4 atoms, 2,352 k-points, spin-polarised): from 16 s (bands at 320 k-points) to 18 s (bands at 224 k-points) on 16 vCPUs (AMD EPYC), summing to 51 s.", "BoltzTraP2, band interpolation and Boltzmann transport, 2 runs (4 atoms, 10 bands): 7 s (92 irreducible k-points) and 8 s (224 irreducible k-points) on 4 vCPUs (Intel Xeon).", "Together these used 15 vCPU-minutes."]}}